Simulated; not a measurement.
{"formula": "Au6In2Sn", "space_group": "C2/m", "property": "optical response and colour of a metal", "method": {"name": "r²SCAN", "program": "dft", "known_error": "In our tests on 21 metals, its reflectance near 633 nm missed the measured one by 4 percentage points in the median, but by 19 to 28 in copper, TiN and AuAl₂, and in an earlier test by 38 in VN."}, "notes": ["The spectrum is that of independent particles, without local fields or spin–orbit coupling. The free electrons' damping isn't calculated, but taken as 0.1 eV. The transitions between bands are smeared by 0.1 eV, and their lifetimes, which would smooth peaks and dips, are left out.", "A reflectance is a flat surface's at normal incidence, and the colour is that of its mirror reflection in daylight. They and ε are means over polarisations. The film is free-standing and has that mean ε, and the sunlight is AM1.5G. The sphere is far smaller than the wavelength, and a value for a range is a mean over photon energy.", "r²SCAN puts the filled d bands of Au too high, so any transitions from them begin too low, in a true metal by some tenths of an eV.", "The lowest plasmon is taken as the first energy at which ε₁ rises through zero with an ε₂ under 2, or under 5 if that zero is sharp. The strongest peak of energy loss can lie far higher. Over 8 eV ε₁ often grazes zero, so the plasmon can be many eV wide, and another zero could have counted. Its energy hasn't been tested against measurement."], "values": {"unscreened_plasma_energy_of_free_electrons_eV": 6.78, "least_unscreened_plasma_energy_over_polarisations_eV": 5.64, "polarisation_of_plasmon_and_onset": "in the direction in which the crystal conducts best", "lowest_plasmon_eV": 10.2, "interband_onset_eV": null, "reflectance_percent": {"450 nm": 65, "550 nm": 67, "633 nm": 68, "650 nm": 68}, "permittivity_at_633_nm": {"ε1": -12, "ε2": 19}, "interband_ε2": {"0.5 eV": 86, "0.75 eV": 49, "1 eV": 30, "1.25 eV": 24, "1.5 eV": 19, "2 eV": 18, "3 eV": 11, "5 eV": 4.5}, "plasmonic_quality_−ε1/ε2_at_633_nm": 0.63, "colour_CIELAB": {"L*": 86, "a*": -1, "b*": 2, "C*": 2}, "sunlight_absorbed_by_an_opaque_piece_percent": 26, "daylight_through_a_10_nm_film_percent": 23, "width_of_hyperbolic_range_eV": 0.0, "absorption_of_a_small_sphere_in_water_um2_per_um3": {"400 to 700 nm": 15, "700 to 1350 nm": 3.9}, "mean_interband_ε2_from_800_to_2500_nm": 37}, "structure": {"cell": {"a": 4.897, "b": 17.069, "c": 4.901, "beta": 118.35}, "sites": [["Au", "4i", 0.3345, 0, 0.1661], ["Au", "8j", 0.1663, 0.1648, 0.332], ["In", "4g", 0, 0.3291, 0], ["Sn", "2c", 0, 0, 0.5]], "relaxed_in": "r²SCAN", "starting_structure": "a calculated one from the Alexandria database"}, "ground_state": {"method": "r²SCAN", "program": "dft", "energy_above_hull_meV_per_atom": 39, "magnetic_order": "none"}, "notes_on_the_results": {"notes": ["The free electrons' plasma energy is 6.78 eV (7.5 at 56° from a, 7.1 at 28° from c and 5.6 along b). The plasmon is given for light polarised in the direction in which the crystal conducts best. With the transitions between bands, the lowest plasmon lies at 10.20 eV, where that polarisation's ε₁ rises through zero and ε₂, with the free electrons' part, is 1.9.", "For light polarised in the direction in which the crystal conducts best, the ε₂ of the transitions between bands is already over 1 at 0.3 eV, the lowest energy that is looked at, so no onset is given. A clear window, in which it stays under 1 just above the plasmon, is looked for only where the plasmon lies under 5 eV.", "At 633 nm, by axis, ε is −21 + 15i at 41° from a, −12 + 20i at 12° from c and −2.2 + 21i along b. Depending on the polarisation, the reflectance runs from 56 to 79%, a contrast of 23 points.", "The absorption of a small sphere of it in water has no strong, clear peak between 0.5 and 5 eV, but rises to 106 μm² per μm³ by 5 eV. The sphere's plasmon needs ε₁ near −3.5 and a small ε₂."]}, "run_times": {"this_property": ["r²SCAN single point with independent-particle optics (9 atoms, 375 k-points, 132 bands, k·p interpolation between the k-points): 78 s on 16 vCPUs (AMD EPYC)."]}}